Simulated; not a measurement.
{"formula": "SrYMnSe4", "space_group": "P2_1/m", "property": "Bader charges", "method": {"name": "r²SCAN+rVV10, with Bader's analysis of the density", "program": "our DFT code", "known_error": "In our tests on over 100 crystals, our DFT code's and VASP's mean charges of an element differed by 0.01 e in the median, and by about 0.3 e at most, in perchlorates, where our DFT code's match a calculation with all the electrons."}, "notes": ["Sites are numbered by element in the order of the structure's list, and are given only where an element's atoms differ by 0.05 e or more.", "A Bader charge is not an oxidation state: in a salt it's usually smaller, and in an alloy it also counts how the atoms share the space.", "Our own script averages the atoms' charges, and gives any maximum of the density on a bond between two like atoms of a non-metal or metalloid to those atoms.", "The remaining notes are on the crystal's structure and ground state.", "Without a U, the gap in r²SCAN+rVV10 of a compound with moments on an open d shell can be several times too narrow.", "r²SCAN+rVV10 can choose the wrong magnetic order, or give one to a crystal that really has none."], "caution": "The crystal's structure or ground state is in some doubt; see the notes after the results.", "structure": {"cell": {"a": 7.082, "b": 6.057, "c": 8.599, "beta": 107.59}, "sites": [["Sr", "2e", 0.2387, 0.25, 0.4406], ["Y", "2e", 0.2404, 0.25, 0.9348], ["Mn", "2e", 0.7467, 0.25, 0.8164], ["Se", "2e", 0.9329, 0.25, 0.6232], ["Se", "2e", 0.9392, 0.25, 0.1011], ["Se", "4f", 0.4783, 0.5126, 0.7686]], "relaxed_in": "r²SCAN+rVV10", "starting_structure": "a calculated one from the Alexandria database"}, "values": {"mean_charges_e": {"Sr": 1.53, "Y": 1.96, "Mn": 1.01, "Se": -1.12}, "charges_of_unlike_sites_e": {"Se1": -1.27, "Se2": -1.24, "Se3": -1.0}, "mean_basin_volumes_Å3": {"Sr": 19.3, "Y": 15.6, "Mn": 12.8, "Se": 32.0}}, "ground_state": {"method": "r²SCAN+rVV10", "program": "our DFT code", "energy_above_hull_meV_per_atom": 102, "magnetic_order": "antiferromagnetic"}, "notes_on_the_results": {"notes": ["The remaining notes are on the crystal's structure and ground state.", "In its magnetic order, a distortion shifts atoms by up to 0.02 Å, which is averaged out in the structure that is given."]}, "run_times": {"this_property": ["Our DFT code, r²SCAN+rVV10 single point with Bader charges (28 atoms, 60 k-points, spin-polarised): 2.7 min on 16 vCPUs (AMD EPYC)."]}}